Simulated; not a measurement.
{"formula": "YIr2In5", "space_group": "Immm", "property": "optical response and colour of a metal", "method": {"name": "r²SCAN", "program": "dft", "known_error": "In our tests on 21 metals, its reflectance near 633 nm missed the measured one by 4 percentage points in the median, but by 19 to 28 in copper, TiN and AuAl₂, and in an earlier test by 38 in VN."}, "notes": ["The spectrum is that of independent particles, without local fields or spin–orbit coupling. The free electrons' damping isn't calculated, but taken as 0.1 eV. The transitions between bands are smeared by 0.1 eV, and their lifetimes, which would smooth peaks and dips, are left out.", "A reflectance is a flat surface's at normal incidence, and the colour is that of its mirror reflection in daylight. They and ε are means over polarisations. The film is free-standing and has that mean ε, and the sunlight is AM1.5G. The sphere is far smaller than the wavelength, and a value for a range is a mean over photon energy.", "The lowest plasmon is taken as the first energy at which ε₁ rises through zero with an ε₂ under 2, or under 5 if that zero is sharp. The strongest peak of energy loss can lie far higher. Over 8 eV ε₁ often grazes zero, so the plasmon can be many eV wide, and another zero could have counted. Its energy hasn't been tested against measurement."], "structure": {"cell": {"a": 3.963, "b": 8.584, "c": 10.213}, "sites": [["Y", "2a", 0, 0, 0], ["Ir", "4j", 0.5, 0, 0.2352], ["In", "2d", 0.5, 0, 0.5], ["In", "8l", 0, 0.1967, 0.3467]], "relaxed_in": "r²SCAN", "starting_structure": "a guess, made by putting other elements into a known structure and scaling its cell"}, "values": {"unscreened_plasma_energy_of_free_electrons_eV": 4.27, "least_unscreened_plasma_energy_over_polarisations_eV": 3.94, "polarisation_of_plasmon_and_onset": "along a", "lowest_plasmon_eV": 13.35, "interband_onset_eV": null, "reflectance_percent": {"450 nm": 52, "550 nm": 51, "633 nm": 50, "650 nm": 50}, "permittivity_at_633_nm": {"ε1": 2.8, "ε2": 19}, "interband_ε2": {"0.5 eV": 38, "0.75 eV": 42, "1 eV": 37, "1.25 eV": 30, "1.5 eV": 19, "2 eV": 18, "3 eV": 14, "5 eV": 9.3}, "colour_CIELAB": {"L*": 77, "a*": -1, "b*": 0, "C*": 1}, "sunlight_absorbed_by_an_opaque_piece_percent": 43, "daylight_through_a_10_nm_film_percent": 24, "width_of_hyperbolic_range_eV": 0.0, "absorption_of_a_small_sphere_in_water_um2_per_um3": {"400 to 700 nm": 14, "700 to 1350 nm": 6.1}, "mean_interband_ε2_from_800_to_2500_nm": 34}, "ground_state": {"method": "r²SCAN", "program": "dft", "energy_above_hull_meV_per_atom": 97, "magnetic_order": "none"}, "notes_on_the_results": {"notes": ["The free electrons' plasma energy is 4.27 eV (4.8 along a, 3.9 along b and 4.0 along c). The plasmon is given for light polarised along a, where the crystal conducts best. That polarisation's ε₁ first rises through zero at 1.85 eV, but with an ε₂ of 15 that is too damped to count as a plasmon. The lowest zero that is sharp, or has little loss, is the plasmon at 13.35 eV.", "For light polarised along a, the ε₂ of the transitions between bands is already over 1 at 0.3 eV, the lowest energy that is looked at, so no onset is given. A clear window, in which it stays under 1 just above the plasmon, is looked for only where the plasmon lies under 5 eV.", "At 633 nm, depending on the polarisation, it reflects 47% along a, 56% along b and 47% along c, a contrast of 10 points by the unrounded values.", "The absorption of a small sphere of it in water has no strong, clear peak between 0.5 and 5 eV, but rises to 58 μm² per μm³ by 5 eV. The sphere's plasmon needs ε₁ near −3.5 and a small ε₂.", "From 2.02 eV to 3.34 eV, ε₁ is negative for one polarisation and positive for another, and that is the widest of several such stretches. But to count as hyperbolic it has to be larger in size than ε₂ in both, and no such range is 0.05 eV wide. Within that stretch it comes nearest at 2.28 eV, where ε is 4.5 + 15i along a, −3.3 + 19i along b and 3.4 + 22i along c."]}, "run_times": {"this_property": ["r²SCAN single point with independent-particle optics (8 atoms, 375 k-points, 122 bands, k·p interpolation between the k-points): 2.2 min on 4 vCPUs (AMD EPYC)."]}}